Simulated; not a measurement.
{"formula": "PtCuAg", "space_group": "I4mm", "property": "Bader charges", "method": {"name": "r²SCAN, with Bader's analysis of the density", "program": "our DFT code", "known_error": "In our tests on over 100 crystals, our DFT code's and VASP's mean charges of an element differed by 0.01 e in the median, and by about 0.3 e at most, in perchlorates, where our DFT code's match a calculation with all the electrons."}, "notes": ["A Bader charge is not an oxidation state: in a salt it's usually smaller, and in an alloy it also counts how the atoms share the space.", "Our own script averages the atoms' charges, and gives any maximum of the density on a bond between two like atoms of a non-metal or metalloid to those atoms.", "Electrons between the atoms, as in an electride, count as an atom's unless the density has a maximum there.", "The values leave out spin–orbit coupling."], "values": {"mean_charges_e": {"Pt": -0.39, "Cu": 0.29, "Ag": 0.09}, "mean_basin_volumes_Å3": {"Pt": 17.5, "Cu": 11.0, "Ag": 15.3}}, "structure": {"cell": {"a": 2.811, "c": 11.101}, "sites": [["Pt", "2a", 0, 0, 0], ["Cu", "2a", 0, 0, 0.3499], ["Ag", "2a", 0, 0, 0.6858]], "relaxed_in": "r²SCAN", "starting_structure": "a calculated one from the Alexandria database"}, "ground_state": {"method": "r²SCAN", "program": "our DFT code", "energy_above_hull_meV_per_atom": 74, "magnetic_order": "none"}, "run_times": {"this_property": ["Our DFT code, r²SCAN single point with Bader charges (3 atoms, 4,608 k-points): 35 s on 4 vCPUs (Intel Xeon)."]}}